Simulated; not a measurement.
{"material": "amorphous ZrO₂", "defect": "Ta in place of Zr", "method": "These results are calculated by density functional theory, in the hybrid HSE06 unless a key names another functional. The film is modelled by 6 periodic cells, with no surface, which were chosen from 12 for a low energy and a wide gap. First the learned potential PET-MAD-S 1.6 quenched them from the melt at about 70 K/ps, with springs to keep hot anions from pairing. r²SCAN then aged each by keeping whichever of over 100 local disturbances lowered it, and r²SCAN+rVV10 relaxed it to zero stress. Plain r²SCAN then relaxed its atoms once more. Each site is a random Zr atom of a cell. The film only relaxes about the defect, and isn't melted or annealed with it, so an impurity that was there during growth may be bonded otherwise. Our plane-wave PAW DFT code relaxed each charge at fixed volume and spin, first in r²SCAN (500 eV) from distorted starts and from the neighbouring charges' structures, and then in HSE06 (450 eV) from the best of those, at Γ. Spin–orbit coupling and zero-point motion are left out. Charged cells have Kumagai and Oba's correction, and vertical levels that of Gake et al., both in our own code, with the film's dielectric constants from perturbation theory in r²SCAN, at Γ in one to three of its cells.", "known_error": "In our tests, mostly on vacancies, H and main-group guests in oxides and nitrides, a site's thermodynamic level in HSE06 moved by 0.05 eV in VASP at the same structures (root mean square), by 0.2 in a cell four times as large, and by 0.2 with 60% more starts, which moved a mean of six sites by 0.1. Most hardly moved, and a few by 1 eV or more. Those starts moved HSE06's vertical levels by 0.4 eV, and formation energies in both HSE06 and r²SCAN by 0.2, apart from two sites in Si₃N₄. Where we compared them, HSE06's gaps of such cells lay from about 1.5 eV under measured ones (SiO₂ and AlN) to about 1 over (Nb₂O₅), so whether a level near an edge is in a real film's gap isn't settled.", "check_against_measurements": "In HSE06, eleven vertical levels in amorphous oxides were 0.9 eV from measured absorption, photoemission and detrapping energies (root mean square), which misses our bar of 0.6, though an absorption also has the attraction that these leave out. The error in a change was 1.2 eV, against 2.1 for predicting none. HSE06's thermodynamic levels in two silicate glasses failed against redox potentials in melts: under 80% of pairs were in order, and changes were worse than predicting none. A melt compensates each charge and these cells don't, and the errors follow the defect's charge, by about 1 eV for each unit.", "definitions": "A level is the Fermi level at which two relaxed charges are equal in energy, whatever barrier lies between them. A vertical level keeps the atoms of its first charge, and has no attraction between electron and hole. Each method's edges are its own highest filled and lowest empty levels of the same cell with nothing added. They can be tail states, and they and the film's own traps can lie on the miscoordinated atoms that a fast quench leaves. U is the level at which a charge gains an electron less that at which it loses one. It is given only at sites where every carrier is on or beside the defect, and the spin on the Ta changes in both steps with no bond between anions made or broken, so its mean needn't be the difference of the mean levels. A carrier counts as spread if under about half of it lies in a sphere of 15 atoms' volume. So small a cell can't hold a shallow, hydrogen-like state. A state with no unpaired electron is spin-restricted. Each method has its own state of each charge, which is the lowest that it found, except that one with a spread carrier has to be 0.7 eV lower to count, and one with a carrier trapped elsewhere 0.5 eV. Charges that weren't tried can be lower, as the film itself can trap further carriers. A bond is any contact within 0.45 Å of the covalent radii's sum that no third atom bridges at over 80°. Formation energies have the Fermi level at the method's own valence edge, and exchange atoms with bcc Ta and ω-Zr. They leave out what the glass itself gained, where undoing the defect shows a gain. If the Ta held all the change, its formal valence would be the charge plus 4. An atom's spin or share is that in its Voronoi cell.", "charges_tried": ["+1", "0", "−1"], "site": "6 of 6", "place_angstrom": [5.31, 10.55, 5.5], "bonds_of_the_Zr_that_was_there_in_r2scan": "O at 2.05, O at 2.09, O at 2.10, O at 2.12, O at 2.17, O at 2.32, O at 2.43 Å", "the_host_cells_atoms_by_number_of_bonds_in_r2scan": {"O": {"2": 3, "3": 46, "4": 23}, "Zr": {"5": 1, "6": 15, "7": 19, "8": 1}}, "structure_before_relaxing_made_from_the_r2scan_host": {"lattice_angstrom": [[10.994, 0.081, 0.074], [0.081, 10.905, 0.126], [0.074, 0.126, 11.398]], "positions_angstrom": {"O1": [4.86, 6.27, 2.72], "O2": [1.33, 9.78, 9.16], "O3": [1.56, 4.63, 2.19], "O4": [8.63, 9.08, 5.44], "O5": [1.15, 8.59, 0.86], "O6": [3.17, 3.55, 7.18], "O7": [1.29, 1.63, 1.76], "O8": [3.25, 0.79, 4.55], "O9": [8.78, 1.88, 11.35], "O10": [1.94, 6.89, 8.3], "O11": [4.23, 0.2, 7.14], "O12": [4.74, 4.0, 4.58], "O13": [1.36, 8.25, 5.72], "O14": [10.68, 7.02, 3.38], "O15": [9.12, 9.49, 0.29], "O16": [6.85, 5.17, 5.95], "O17": [9.93, 2.84, 2.06], "O18": [4.96, 5.86, 8.53], "O19": [7.55, 9.6, 9.31], "O20": [2.74, 5.62, 5.71], "O21": [7.05, 10.8, 6.62], "O22": [7.15, 7.21, 10.56], "O23": [6.08, 8.7, 4.34], "O24": [2.41, 1.27, 8.63], "O25": [8.53, 10.79, 3.04], "O26": [8.61, 3.41, 7.22], "O27": [5.68, 0.13, 3.44], "O28": [7.58, 5.42, 1.07], "O29": [0.25, 1.06, 4.26], "O30": [7.29, 3.99, 10.38], "O31": [9.87, 10.48, 9.27], "O32": [3.7, 9.11, 5.3], "O33": [3.99, 8.4, 8.26], "O34": [10.1, 6.32, 1.08], "O35": [4.88, 6.81, 5.82], "O36": [9.74, 4.17, 11.08], "O37": [2.22, 6.03, 0.09], "O38": [5.79, 3.35, 7.77], "O39": [5.4, 1.76, 5.48], "O40": [8.26, 4.4, 3.23], "O41": [3.13, 10.69, 11.05], "O42": [10.56, 3.95, 4.82], "O43": [4.65, 7.76, 10.76], "O44": [3.84, 3.52, 2.21], "O45": [0.65, 4.57, 8.17], "O46": [1.56, 3.14, 10.99], "O47": [7.77, 1.54, 8.84], "O48": [0.28, 0.12, 0.01], "O49": [0.97, 2.34, 6.91], "O50": [8.19, 2.13, 5.07], "O51": [9.76, 0.25, 6.69], "O52": [10.43, 7.45, 10.1], "O53": [6.68, 10.76, 0.66], "O54": [9.17, 5.47, 8.89], "O55": [4.88, 5.27, 11.4], "O56": [10.93, 6.08, 6.26], "O57": [7.51, 7.74, 2.2], "O58": [3.2, 4.48, 9.71], "O59": [2.13, 3.36, 4.54], "O60": [9.99, 8.19, 7.39], "O61": [2.49, 6.91, 3.2], "O62": [8.65, 6.5, 4.8], "O63": [4.62, 2.54, 10.69], "O64": [10.85, 9.64, 4.29], "O65": [10.77, 2.22, 9.39], "O66": [2.59, 9.57, 2.97], "O67": [6.43, 2.47, 2.07], "O68": [5.2, 10.3, 9.78], "O69": [3.85, 0.82, 1.68], "O70": [1.78, 10.8, 6.7], "O71": [5.13, 8.7, 1.71], "O72": [6.96, 8.06, 7.41], "Zr73": [1.81, 3.17, 8.94], "Zr74": [4.86, 4.76, 6.45], "Zr75": [8.81, 6.31, 2.68], "Zr76": [0.59, 2.77, 3.28], "Zr77": [10.78, 2.15, 0.3], "Zr78": [8.27, 11.0, 10.63], "Zr79": [2.06, 10.68, 1.35], "Zr80": [8.59, 9.63, 7.56], "Zr81": [4.85, 0.69, 11.36], "Zr82": [5.99, 8.37, 9.26], "Zr83": [1.09, 4.3, 6.12], "Zr84": [8.92, 3.3, 9.26], "Zr85": [1.01, 6.73, 1.73], "Zr86": [2.97, 1.64, 6.38], "Zr87": [1.74, 10.13, 4.79], "Zr88": [10.83, 6.56, 8.28], "Zr89": [9.38, 0.24, 4.6], "Zr90": [4.16, 8.17, 3.35], "Zr91": [8.58, 4.17, 5.24], "Zr92": [4.9, 2.08, 3.3], "Zr93": [6.91, 7.29, 5.61], "Zr94": [7.09, 1.93, 6.89], "Zr95": [8.93, 6.11, 10.81], "Zr96": [6.99, 9.75, 2.47], "Zr97": [0.28, 0.51, 7.99], "Zr98": [10.95, 9.33, 10.79], "Zr99": [10.35, 7.87, 5.25], "Zr100": [8.01, 3.36, 1.32], "Zr101": [3.33, 10.3, 8.94], "Zr102": [2.94, 4.11, 0.49], "Zr103": [3.01, 7.53, 6.56], "Zr104": [3.26, 4.99, 3.58], "Zr105": [5.44, 4.09, 9.67], "Zr106": [3.37, 6.56, 9.74], "Zr107": [5.81, 6.78, 0.9], "Ta108": [5.31, 10.55, 5.5]}}, "gap_in_hse06_ev": 5.24, "gap_in_r2scan_ev": 4.07, "levels": [{"charges": "+1/0", "above_valence_edge_in_hse06_ev": 4.38, "below_conduction_edge_in_hse06_ev": 0.86, "above_valence_edge_in_r2scan_ev": 3.58}, {"charges": "0/−1", "above_valence_edge_in_hse06_ev": 4.71, "below_conduction_edge_in_hse06_ev": 0.52, "above_valence_edge_in_r2scan_ev": 3.86}], "vertical_levels": [{"from_charge": "+1", "to_charge": "0", "above_valence_edge_in_hse06_ev": 5.22, "below_conduction_edge_in_hse06_ev": 0.02}, {"from_charge": "0", "to_charge": "+1", "above_valence_edge_in_hse06_ev": 3.17, "below_conduction_edge_in_hse06_ev": 2.07}, {"from_charge": "−1", "to_charge": "0", "above_valence_edge_in_hse06_ev": 3.57, "below_conduction_edge_in_hse06_ev": 1.67}], "u_by_charge_in_hse06_ev": {"0": 0.34}, "states_in_hse06": [{"charge": "+1", "unpaired_electrons": 0, "lowest_of_the_charges_tried_at_fermi_levels": "below 4.38 eV", "formation_energy_in_r2scan_ev": -0.61, "correction_included_in_hse06_ev": 0.07, "bonds_of_the_added_Ta": "O at 1.96, O at 1.96, O at 2.00, O at 2.02, O at 2.08, O at 2.24, O at 2.27 Å", "unpaired_electrons_tried_in_either_method": [0], "starts": {"HSE06": 1, "r²SCAN": 7}, "largest_force_ev_per_angstrom": 0.037, "relaxed_positions_of_atoms_that_moved_over_0.15_angstrom": {"O4": [8.53, 8.85, 5.54], "O21": [6.89, 10.71, 6.54], "O25": [8.49, 10.71, 3.18], "O64": [10.79, 9.67, 4.48], "Zr89": [9.45, 0.4, 4.6]}}, {"charge": "0", "unpaired_electrons": 1, "carriers": "on or beside the defect", "lowest_of_the_charges_tried_at_fermi_levels": "above 4.38 eV and below 4.71 eV", "formation_energy_in_r2scan_ev": 2.97, "bonds_of_the_added_Ta": "O at 1.98, O at 2.01, O at 2.04, O at 2.08, O at 2.10, O at 2.24 Å", "atoms_with_most_spin": [{"atom": "Ta108", "spin": 0.62}], "unpaired_electrons_tried_in_either_method": [1], "starts": {"HSE06": 1, "r²SCAN": 9}, "largest_force_ev_per_angstrom": 0.043, "relaxed_positions_of_atoms_that_moved_over_0.15_angstrom": {"O8": [3.0, 0.96, 4.49], "O11": [4.25, 0.0, 7.05], "O39": [5.32, 1.63, 5.51], "O59": [2.04, 3.51, 4.45], "O72": [7.08, 7.97, 7.52]}}, {"charge": "−1", "unpaired_electrons": 0, "carriers": "on or beside the defect", "lowest_of_the_charges_tried_at_fermi_levels": "above 4.71 eV", "formation_energy_in_r2scan_ev": 6.83, "correction_included_in_hse06_ev": 0.05, "bonds_of_the_added_Ta": "O at 1.99, O at 2.01, O at 2.06, O at 2.12, O at 2.21, O at 2.26 Å", "other_minima": [{"uncorrected_energy_over_this_in_hse06_ev": -0.14, "unpaired_electrons": 0, "carriers": "some trapped elsewhere in the film"}, {"uncorrected_energy_over_this_in_hse06_ev": -0.1, "unpaired_electrons": 2, "carriers": "some trapped elsewhere in the film"}], "unpaired_electrons_tried_in_either_method": [0, 2], "starts": {"HSE06": 3, "r²SCAN": 13}, "largest_force_ev_per_angstrom": 0.022, "relaxed_positions_of_atoms_that_moved_over_0.15_angstrom": {"O8": [2.93, 1.03, 4.5], "O11": [4.38, -0.09, 7.07], "O19": [7.47, 9.73, 9.25], "O21": [7.3, 10.9, 6.48], "O24": [2.65, 1.27, 8.59], "O25": [8.43, 10.7, 3.14], "O27": [5.62, 0.06, 3.57], "O29": [0.08, 1.04, 4.31], "O30": [7.35, 4.11, 10.27], "O39": [5.32, 1.64, 5.56], "O59": [2.02, 3.56, 4.4], "O60": [10.15, 8.23, 7.4], "O63": [4.76, 2.48, 10.68], "O70": [1.91, 10.73, 6.77], "O72": [7.31, 7.76, 7.68], "Zr86": [3.2, 1.54, 6.41], "Zr89": [9.21, 0.2, 4.71], "Zr93": [6.89, 7.47, 5.75], "Ta108": [5.48, 10.29, 5.58]}}]}